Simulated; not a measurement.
{"formula": "Mg2RuH6", "space_group": "Fm-3m", "property": "Bader charges", "method": {"name": "r²SCAN, with Bader's analysis of the density", "program": "our DFT code", "known_error": "In our tests on over 100 crystals, our DFT code's and VASP's mean charges of an element differed by 0.01 e in the median, and by about 0.3 e at most, in perchlorates, where our DFT code's match a calculation with all the electrons."}, "notes": ["A Bader charge is not an oxidation state: in a salt it's usually smaller, and in an alloy it also counts how the atoms share the space.", "Our own script averages the atoms' charges, and gives any maximum of the density on a bond between two like atoms of a non-metal or metalloid to those atoms.", "The remaining notes are on the crystal's structure and ground state.", "The gap in r²SCAN is typically 20 to 30% too narrow, by our tests."], "values": {"mean_charges_e": {"Mg": 1.71, "Ru": -0.41, "H": -0.5}, "mean_basin_volumes_Å3": {"Mg": 5.6, "Ru": 18.2, "H": 7.1}}, "structure": {"cell": {"a": 6.605}, "sites": [["Mg", "8c", 0.25, 0.25, 0.25], ["Ru", "4a", 0, 0, 0], ["H", "24e", 0.2526, 0, 0]], "relaxed_in": "r²SCAN", "starting_structure": "a calculated one from the Materials Project"}, "ground_state": {"method": "r²SCAN", "program": "our DFT code", "energy_above_hull_meV_per_atom": 0, "magnetic_order": "none"}, "run_times": {"this_property": ["Our DFT code, r²SCAN single point with Bader charges (9 atoms, 8×8×8 k-mesh): 5 s on 4 vCPUs (AMD EPYC)."]}}